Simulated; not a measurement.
{"formula": "Fe2PdPt8", "space_group": "C2/m", "property": "magnetocrystalline anisotropy and orbital moments", "method": {"name": "r²SCAN with spin–orbit coupling, in the projected form, by second variation, summed by tetrahedra", "program": "dft", "known_error": "On 20 ferromagnetic metals in our tests, given their measured structures and orders, it had the measured easy direction for 16 and the anisotropy constant within a factor of two for 10, but another order can reverse its sign. r²SCAN has no unique form for spins that can tilt. On 60 random magnets with small cells, in the DFT code but with smearing, older PAW data and coarser k-meshes, the spin–orbit part in its multicollinear form, which we trust less, differed from the projected form's by a median of 21%, and had the other sign for 6. In the projected form, second variation came within 10% of self-consistent runs for 56 of the 58 of those that had both."}, "notes": ["The anisotropy field is 2K/M, the magnetic hardness is √(K/μ₀M²), and the bound on the energy product is for a coercivity as large as that field.", "With so heavy an element, second variation can be a third off a self-consistent result.", "The anisotropy is for 0 K, and includes the dipolar energy. We haven't tested the orbital moments against measurements.", "An element's sites are numbered as they come in the structure.", "The remaining notes are on the crystal's structure and ground state.", "r²SCAN puts the magnetic metals Cr, Fe and Co too low in energy beside many of their compounds, so one that has been made can seem unstable, most of all where that element is among its competing phases.", "r²SCAN can give a metal moments that are too large, or that the real one lacks, and can choose the wrong order."], "values": {"anisotropy_constant_MJ_per_m3": 1.21, "anisotropy_energy_meV_per_magnetic_atom": 0.62, "easy_axis": "[0.32 0 1]", "hard_axis": "[−0.82 0 1]", "direction_is_clear_of_the_k_point_error": true, "anisotropy_field_T": 4.5, "magnetic_hardness_parameter": 1.81, "bound_on_the_energy_product_kJ_per_m3": 92, "spin_magnetisation_T": 0.68, "orbital_moments_μB": {"spins along [0.32 0 1]": {"Fe": 0.072, "Pd": -0.001, "Pt1": 0.07, "Pt2": 0.062, "Pt3": 0.061, "Pt4": 0.069}, "spins along b": {"Fe": 0.071, "Pd": -0.012, "Pt1": 0.081, "Pt2": 0.066, "Pt3": 0.086, "Pt4": 0.071}}}, "structure": {"cell": {"a": 14.015, "b": 3.894, "c": 6.228, "beta": 106.2}, "sites": [["Fe", "4i", 0.2739, 0, 0.3509], ["Pd", "2a", 0, 0, 0], ["Pt", "4i", 0.0991, 0, 0.462], ["Pt", "4i", 0.1822, 0, 0.9149], ["Pt", "4i", 0.3555, 0, 0.7945], ["Pt", "4i", 0.4521, 0, 0.2736]], "relaxed_in": "r²SCAN", "starting_structure": "a calculated one from the Alexandria database"}, "ground_state": {"method": "r²SCAN", "program": "dft", "energy_above_hull_meV_per_atom": 31, "magnetic_order": "ferromagnetic"}, "notes_on_the_results": {"notes": ["Spin–orbit coupling is added to the collinear state by second variation. In r²SCAN the spin moments within atomic spheres are Fe 3.48, Pd 0.23, Pt1 0.36, Pt2 0.31, Pt3 0.35, Pt4 0.28 μB. The magnetic atoms are taken to be those of Fe.", "The easiest direction is [0.32 0 1]. Spins along b cost 0.62 meV per magnetic atom more, and along [−0.82 0 1], the hardest, 0.94. The barrier between the first two is K = 1.21 MJ/m³, to within about 0.21 from the k-points and how they are summed.", "In meV per magnetic atom, the energy along b less that along [0.32 0 1] is made of +0.44 from spin–orbit coupling in second variation with smearing, +0.22 from removing the smearing and −0.04 from the dipolar fields between the atoms (without a sample's shape). Half the change in each element's spin–orbit energy is Fe −0.31, Pd +0.00, Pt +0.33. That splits what two elements cause together equally between them, and would add up to the first part if second order were exact. Here the shares add up to +0.03, which is far from it, so they are at best a rough guide to which element causes the anisotropy.", "Orbital moments are means over a site's atoms, projected on orthogonalised (Löwdin) atomic orbitals, in second variation, and positive where parallel to the atom's spin.", "The dipolar part is summed over the spin density of the run without spin–orbit coupling. It leaves out each atom's field on itself, taking an atom to be all the points that lie nearest to it.", "In its projected form, r²SCAN sees the spin density only along the direction that is being tested, so a tilt of the spins away from that direction has no exchange field.", "By the DFT code's own check, second variation's spin–orbit part may be off even in sign, through terms of higher order in the coupling or too coarse a k-mesh.", "The finest k-mesh has 7,290 points. The directions' energies are summed on it by tetrahedra, which have no smearing but converge more slowly with the k-mesh. The density, the spin and orbital moments and the elements' shares have a Gaussian smearing of 0.1 eV. The PAW data and the cutoff, of 627 eV, are the defaults of the DFT code."]}, "run_times": {"this_property": ["r²SCAN single point (11 atoms, 270 k-points, spin-polarised): 2.3 min on 8 vCPUs (Intel Xeon).", "NumPy and SciPy, dipolar sum over the spin density: 12 s on 8 vCPUs (Intel Xeon).", "r²SCAN single point with force-theorem magnetic anisotropy, continued from the converged state, 2 runs (11 atoms, 270 k-points, spin-polarised): 13 min (2,160-point k-mesh for the non-self-consistent bands) and 29 min (7,290-point k-mesh for the non-self-consistent bands) on 8 vCPUs (Intel Xeon).", "Together these used 5.8 vCPU-hours."]}}